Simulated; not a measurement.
{"formula": "CmZr2F12", "space_group": "C2/m", "property": "electric field gradients and quadrupole couplings", "method": {"name": "r²SCAN", "program": "dft", "known_error": "In our tests on 74 crystals, none a known magnet or with a U, 83 quadrupole couplings lay typically 10% from the measured ones, but small ones can be far off, and in four salts with nearly degenerate d orbitals Fe's Mössbauer splittings were mostly 1.6 to 3 times too large."}, "notes": ["The gradients are for atoms at rest. Vzz is the tensor's principal value of largest size. A coupling is the size of eQVzz/h, for the isotope's tabulated quadrupole moment Q (Stone, IAEA, INDC(NDS)-0833, 2021). A site's number counts its element's sites in the structure's order.", "Spin–orbit coupling is left out, which can move the gradients at and beside Cm. In our tests it moved some heavy elements' by next to nothing, and Bi's in Bi₂Se₃ by over half.", "The gradients are those of the magnetic state, whose order, uneven filling of the orbitals or slight distortion can give a site a gradient or an asymmetry that the structure's symmetry forbids. Where it makes a site's atoms differ, the largest is given. An NQR line leaves out the hyperfine field of that order, which would split it.", "The remaining notes are on the crystal's structure and ground state.", "Nearly all the compounds of Cm from which the hull is built are copies of like elements' compounds, so a missing competing phase is likelier than usual.", "A partly filled 5f shell has several states in r²SCAN, and a calculation can end in one that is up to 0.1 eV per atom above the lowest, with another gap and another ranking of the magnetic orders.", "The ground state's moments on curium are the spins alone, without the orbital moments that spin–orbit coupling brings. The real moments on curium, and their order, may be quite different, or they may vanish.", "r²SCAN can choose the wrong magnetic order in a metal."], "caution": "Some of these results are doubtful; see the notes after them.", "values": {"sites": {"Cm": {"Vzz_1e21_V_per_m2": null}, "Zr1": {"Vzz_1e21_V_per_m2": -4.26, "asymmetry": 0.15, "Vzz_axis": "at 61° to its shortest bond (to F)", "isotope": "91Zr", "quadrupole_coupling_size_MHz": 18.1, "highest_NQR_line_MHz": 5.42}, "Zr2": {"Vzz_1e21_V_per_m2": 2.7, "asymmetry": 0.81, "Vzz_axis": "towards a neighbouring F", "isotope": "91Zr", "quadrupole_coupling_size_MHz": 11.5, "highest_NQR_line_MHz": 3.14}, "F1": {"Vzz_1e21_V_per_m2": 15.9, "asymmetry": 0.07}, "F2": {"Vzz_1e21_V_per_m2": 10.4, "asymmetry": 0.44}, "F3": {"Vzz_1e21_V_per_m2": 6.17, "asymmetry": 0.43}, "F4": {"Vzz_1e21_V_per_m2": 9.86, "asymmetry": 0.03}, "F5": {"Vzz_1e21_V_per_m2": 9.93, "asymmetry": 0.07}, "F6": {"Vzz_1e21_V_per_m2": 8.98, "asymmetry": 0.29}, "F7": {"Vzz_1e21_V_per_m2": 7.49, "asymmetry": 0.42}, "F8": {"Vzz_1e21_V_per_m2": 9.73, "asymmetry": 0.31}, "F9": {"Vzz_1e21_V_per_m2": 7.67, "asymmetry": 0.21}}}, "structure": {"cell": {"a": 12.504, "b": 10.318, "c": 7.84, "beta": 128.34}, "sites": [["Cm", "4g", 0, 0.2214, 0], ["Zr", "4i", 0.1902, 0, 0.5692], ["Zr", "4i", 0.3499, 0, 0.2218], ["F", "2a", 0, 0, 0], ["F", "2c", 0, 0, 0.5], ["F", "4h", 0, 0.3846, 0.5], ["F", "4i", 0.2234, 0, 0.861], ["F", "4i", 0.2924, 0, 0.4333], ["F", "8j", 0.0644, 0.3713, 0.8661], ["F", "8j", 0.0797, 0.139, 0.3299], ["F", "8j", 0.1818, 0.3472, 0.2779], ["F", "8j", 0.2083, 0.1446, 0.1086]], "relaxed_in": "r²SCAN", "starting_structure": "a guess, made by putting other elements into another crystal's structure, with its cell estimated from like compounds, by learned potentials and a fit to DFT's volumes"}, "ground_state": {"method": "r²SCAN", "program": "dft", "energy_above_hull_meV_per_atom": 15, "magnetic_order": "ferromagnetic"}, "notes_on_the_results": {"notes": ["In 10²¹ V/m², Vzz comes out as −20.1 (asymmetry 0.17) at Cm. That isn't given as a value, since the f shell may be partly filled, and this calculation can't be relied on for which of its orbitals are filled.", "At F1, F2, F3, F4, F5, F6, F7, F8 and F9, a coarser mesh of k-points may change the gradient by up to a quarter, or by 0.04 × 10²¹ V/m² where it is small.", "Where the asymmetry is near 1, Vzz's sign and axis say little.", "The remaining notes are on the crystal's structure and ground state.", "The ground state's Fermi level lies about 0.3 eV below a gap of about 3.1 eV, with 2 holes between them for every 30 atoms. r²SCAN puts the filled 5f levels of curium too high and the empty ones too low, which can close a gap, and then makes its magnetic order unreliable. Such salts are usually insulators, so the real crystal may well have a gap."]}, "run_times": {"this_property": ["r²SCAN single point with electric field gradients, 2 runs (30 atoms, spin-polarised): 2.0 min (150 k-points) and 3.8 min (256 k-points) on 16 vCPUs (Intel Xeon)."]}}